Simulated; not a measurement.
{"formula": "Ru5Rh", "space_group": "Cm", "property": "Bader charges", "method": {"name": "r²SCAN, with Bader's analysis of the density", "program": "our DFT code", "known_error": "In our tests on over 100 crystals, our DFT code's and VASP's mean charges of an element differed by 0.01 e in the median, and by about 0.3 e at most, in perchlorates, where our DFT code's match a calculation with all the electrons."}, "notes": ["A Bader charge is not an oxidation state: in a salt it's usually smaller, and in an alloy it also counts how the atoms share the space.", "Our own script averages the atoms' charges, and gives any maximum of the density on a bond between two like atoms of a non-metal or metalloid to those atoms.", "Electrons between the atoms, as in an electride, count as an atom's unless the density has a maximum there."], "structure": {"cell": {"a": 9.743, "b": 2.703, "c": 6.34, "beta": 103.61}, "sites": [["Ru", "2a", 0, 0, 0], ["Ru", "2a", 0.0555, 0, 0.6158], ["Ru", "2a", 0.3323, 0, 0.6688], ["Ru", "2a", 0.6641, 0, 0.3356], ["Ru", "2a", 0.7201, 0, 0.9426], ["Rh", "2a", 0.3873, 0, 0.2787]], "relaxed_in": "r²SCAN", "starting_structure": "a calculated one from the Alexandria database"}, "values": {"mean_charges_e": {"Ru": 0.04, "Rh": -0.19}, "mean_basin_volumes_Å3": {"Ru": 13.5, "Rh": 13.8}}, "ground_state": {"method": "r²SCAN", "program": "our DFT code", "energy_above_hull_meV_per_atom": 7, "magnetic_order": "none"}, "run_times": {"this_property": ["Our DFT code, r²SCAN single point with Bader charges (6 atoms, 1,152 k-points): 53 s on 4 vCPUs (AMD EPYC)."]}}